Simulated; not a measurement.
{"formula": "Sr2Fe3O3Se2", "space_group": "Pbam", "property": "band gap", "method": {"name": "HSE06, without phonons or spin–orbit coupling", "program": "dft", "known_error": "In our tests on 44 magnetic insulators of 3d metals, HSE06 missed the measured gap, mostly an edge of absorption, by 0.7 eV on average, and was usually too wide."}, "notes": ["Whether the gap is direct is judged in the zone of the magnetic cell, which is twice as large as the crystal's primitive cell and folds its bands.", "Excitations within a partly filled d shell can absorb light far below this gap.", "The remaining notes are on the crystal's structure and ground state.", "r²SCAN can choose the wrong magnetic order, or give one to a crystal that really has none.", "r²SCAN puts the magnetic metals Cr, Fe and Co too low in energy beside many of their compounds, so this crystal's energy above the hull may be too high."], "caution": "The crystal's structure or ground state is in some doubt; see the notes after the results.", "values": {"band_gap_eV": 3.22, "gap_type": "direct", "least_direct_gap_eV": 3.22}, "structure": {"cell": {"a": 7.81, "b": 10.266, "c": 3.947}, "sites": [["Sr", "4g", 0.0914, 0.3493, 0], ["Fe", "2a", 0, 0, 0], ["Fe", "4h", 0.2435, 0.5868, 0.5], ["O", "2d", 0, 0.5, 0.5], ["O", "4g", 0.2329, 0.0824, 0], ["Se", "4h", 0.0988, 0.8348, 0.5]], "relaxed_in": "r²SCAN", "starting_structure": "a calculated one from the Open Quantum Materials Database"}, "ground_state": {"method": "r²SCAN", "program": "dft", "energy_above_hull_meV_per_atom": 101, "band_gap_eV": 0.91, "magnetic_order": "antiferromagnetic"}, "notes_on_the_results": {"notes": ["The remaining notes are on the crystal's structure and ground state.", "In its magnetic order, a distortion shifts atoms by up to 0.04 Å, which is averaged out in the structure that is given."]}, "run_times": {"this_property": ["HSE06 single point with band energies (40 atoms, 12 k-points, bands at 2 k-points, spin-polarised): 2.2 min on 32 vCPUs (AMD EPYC)."]}}